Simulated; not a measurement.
{"material": "amorphous SiO₂/largely crystalline HfO₂ with an oxide layer of 50% La and 50% Pa", "family": "dipole layers between amorphous silica and largely crystalline hafnia", "design": {"dopant": "La", "codopant": "Pa", "share": 50}, "added_cations_1e14_per_cm2": {"La": 3.63, "Pa": 3.63}, "method": "Learned potentials made this structure. NEP89 quenched the two films, and PET-MAD relaxed them, and then, with every mass set to 25 u, melted the middle of the stack at 5000 K, held it at 3200 K for 4.5 ps, cooled it to 1400 K in 9 ps and then to 100 K, and relaxed it. r²SCAN at 500 eV (PAW, Γ point, dipole correction) then relaxed it for up to 12 steps, towards 0.12 eV/Å. Atoms tagged 0 stayed where the potentials put them, and those tagged 2 moved as one body. The undoped stacks' and crystalline oxides' values were calculated beforehand in the DFT code, with the same PAW files. A threshold shift is the vacuum step of a blank, which is the same stack with a layer of HfO₂, less this stack's.", "check_against_measurements": "This method missed its check: for six elements, differences between mean shifts were 0.32 V off, where 0.25 was allowed and predicting no change gives 0.44. That supports a large change's direction, and not its size. The other quantities are unchecked. No measured shift was compared for Pa.", "limits": "There is no silicon channel, gate metal or fixed charge, and the layer was put at the interface by hand. The potentials have no explicit long-range electrostatics. PET-MAD's energies favour large dipoles more than r²SCAN's do, so it probably exaggerates differences between layers. The slab's free faces can set its gap. The melt's height is fixed by an assumed volume for each oxide, which the added thickness mostly repeats.", "note": "This is one small glass. Its step scatters from glass to glass by 0.6 to 1.2 V, depending on the layer, so only the mean of many is a prediction. A state's shares are as the DFT code divides it among the atoms, and another division would give other shares.", "zero_of_the_shifts": "The blank only adds HfO₂ to HfO₂, which should shift nothing, yet its vacuum step lies 0.26 ± 0.05 V from that of the stack with no layer, for an unknown cause. So the zero of these shifts is unsure by about that much, and those from the blank were mostly more negative than the measured ones.", "threshold_shift_of_all_cells_V": {"mean": -0.387, "standard_error": 0.07, "cells": 128, "mean_from_the_stack_with_no_layer": -0.122}, "r2SCAN": {"vacuum_step_hafnia_less_silica_eV": -0.77, "slab_gap_eV": 2.902, "highest_filled_state_shares": {"O": 0.95, "Si": 0.0, "Hf": 0.04, "Pa": 0.0, "La": 0.0}, "lowest_empty_state_shares": {"O": 0.13, "Si": 0.0, "Hf": 0.01, "Pa": 0.86, "La": 0.0}, "threshold_shift_V": 0.036, "largest_force_left_eV_per_angstrom": 0.342, "dopants": {"La": {"effective_coordination_number": 5.01, "oxygen_bond_angstrom": 2.423, "share_of_its_oxygens_on_Si": 0.7, "share_of_its_oxygens_on_Hf": 0.25}, "Pa": {"effective_coordination_number": 6.32, "oxygen_bond_angstrom": 2.229, "share_of_its_oxygens_on_Si": 0.27, "share_of_its_oxygens_on_Hf": 0.59}}, "Si_O_Si_bridges": 41, "oxygens_on_one_Si": 14, "O_O_bonds": 0}, "structure_from_the_learned_potentials": {"cell_angstrom": [10.5, 10.5, 29.0], "elements": "O O Si O O O O O O O Si O O O Si Si O O Si Si O O Si Si O O Si O Si Si O Si Si Si Si Si O Si Si O Si O Si O O O O O Si O O O O O O Si O O O O O O O Si O O Si O O O O O O Hf Hf Hf O O O Hf O O O O O Hf O O O Hf Hf Hf O O O Hf O O O O O Hf O O O O O O O Hf O O O O Hf O Hf O O Hf Hf O O O Hf O O O O O Hf O Hf Hf Hf Hf O Hf O O O Hf O Hf Pa O La O La O O O O Pa Pa Pa O La O O La O O O O O O O", "tags": "101000101101001011110110100000111000111111111010111100001000001000010111221122212111221111121222212112122121221211111212211122222221111211122221111111111111111111111111", "positions_angstrom": [[8.51, 8.617, 9.932], [10.096, 2.97, 5.954], [1.361, 9.918, 11.18], [10.276, 7.886, 8.077], [8.275, 9.634, 7.434], [0.673, 5.413, 7.196], [8.259, 4.516, 10.344], [6.567, 9.819, 5.289], [1.113, 6.312, 9.663], [7.667, 9.998, 12.621], [7.968, 6.648, 6.303], [9.912, 9.232, 18.414], [10.433, 0.871, 7.499], [6.603, 4.826, 8.295], [5.813, 6.47, 12.336], [10.237, 1.318, 5.944], [4.298, 3.266, 12.948], [3.177, 0.186, 14.052], [6.134, 10.414, 12.641], [1.563, 5.037, 10.622], [8.426, 7.992, 5.447], [3.806, 1.861, 10.868], [5.011, 2.576, 11.719], [3.906, 7.888, 7.853], [2.648, 9.006, 11.435], [9.047, 0.356, 5.32], [1.273, 0.52, 8.33], [5.052, 3.951, 6.474], [8.095, 9.594, 5.821], [8.754, 8.41, 8.386], [5.818, 3.499, 10.627], [4.149, 8.614, 11.004], [3.152, 2.607, 9.59], [2.573, 0.771, 5.79], [4.541, 2.48, 6.924], [5.128, 10.182, 5.954], [1.503, 0.816, 12.056], [1.739, 0.785, 13.722], [7.812, 7.345, 14.393], [9.212, 8.11, 14.174], [6.694, 4.683, 9.95], [4.511, 7.339, 11.926], [4.242, 10.123, 15.134], [2.76, 4.156, 9.93], [1.88, 5.59, 12.08], [2.347, 10.496, 7.225], [5.642, 10.248, 14.228], [4.578, 6.407, 7.704], [9.47, 3.471, 9.964], [0.248, 4.098, 10.748], [6.31, 5.985, 10.85], [5.192, 9.742, 11.514], [7.896, 7.128, 7.872], [5.435, 1.147, 6.636], [3.135, 2.264, 6.128], [9.962, 4.317, 6.916], [0.531, 10.268, 14.141], [4.354, 2.448, 8.531], [2.32, 7.533, 7.614], [6.473, 6.124, 5.946], [8.878, 5.3, 6.193], [1.109, 0.936, 5.109], [4.168, 8.396, 9.393], [0.96, 6.769, 8.09], [9.624, 3.639, 8.363], [4.681, 8.892, 6.839], [5.628, 5.337, 7.097], [1.822, 1.904, 9.006], [3.78, 10.468, 5.03], [10.497, 9.305, 11.735], [1.912, 0.579, 19.711], [1.146, 10.033, 9.576], [5.734, 5.705, 21.959], [6.989, 2.203, 23.541], [3.513, 0.334, 18.344], [8.528, 3.903, 18.627], [8.458, 5.707, 22.146], [5.735, 2.203, 21.958], [5.697, 0.454, 23.915], [0.166, 2.538, 16.011], [5.696, 7.46, 23.915], [2.018, 9.34, 17.872], [9.018, 7.552, 16.719], [4.35, 2.269, 18.437], [0.442, 3.955, 23.907], [9.574, 7.455, 22.434], [7.035, 0.514, 20.119], [9.138, 3.958, 16.624], [9.86, 7.476, 20.318], [3.205, 4.009, 18.626], [8.48, 0.405, 18.717], [6.991, 9.202, 23.541], [7.349, 9.15, 18.479], [3.21, 2.206, 22.155], [5.738, 9.2, 21.957], [9.572, 3.955, 22.433], [0.443, 0.454, 23.908], [9.797, 5.716, 18.459], [8.459, 9.204, 22.147], [3.77, 5.989, 15.801], [1.119, 7.512, 16.002], [4.322, 7.458, 22.445], [5.866, 3.72, 15.957], [8.139, 7.453, 23.964], [2.884, 3.955, 23.967], [4.633, 7.398, 20.356], [5.696, 3.957, 23.916], [0.747, 0.688, 16.548], [8.137, 3.955, 23.959], [1.734, 9.204, 23.54], [7.016, 3.946, 19.968], [0.442, 7.455, 23.908], [1.713, 2.788, 17.894], [9.796, 3.888, 20.247], [5.87, 2.204, 19.821], [7.218, 2.132, 18.129], [0.703, 2.278, 19.721], [0.485, 5.699, 21.951], [7.097, 7.322, 20.158], [1.736, 5.703, 23.539], [6.991, 5.705, 23.54], [4.593, 5.584, 18.184], [1.858, 7.534, 19.747], [4.522, 4.003, 20.307], [9.572, 0.456, 22.435], [3.207, 9.208, 22.155], [2.883, 0.456, 23.97], [3.208, 5.707, 22.153], [0.482, 2.203, 21.953], [8.139, 0.454, 23.962], [4.323, 0.456, 22.446], [4.548, 0.375, 20.187], [8.512, 7.49, 18.758], [0.859, 9.285, 19.816], [5.85, 9.081, 19.875], [4.324, 3.958, 22.444], [9.728, 2.145, 18.307], [0.801, 5.834, 19.855], [7.254, 5.743, 18.055], [0.484, 9.2, 21.953], [8.455, 2.204, 22.146], [1.736, 2.205, 23.539], [2.882, 7.455, 23.968], [5.83, 5.732, 19.833], [5.96, 5.666, 15.974], [6.116, 1.525, 12.326], [2.94, 4.686, 13.896], [4.476, 0.592, 16.407], [9.335, 0.988, 12.541], [5.424, 5.588, 13.611], [6.58, 7.652, 15.408], [3.784, 8.672, 15.648], [8.524, 0.083, 16.597], [10.313, 9.45, 16.077], [3.023, 7.478, 17.3], [10.13, 5.862, 16.144], [1.476, 2.248, 14.331], [9.294, 7.494, 11.603], [7.169, 7.305, 12.837], [8.177, 5.79, 14.802], [6.949, 1.632, 15.769], [4.528, 9.072, 18.313], [0.921, 4.466, 15.403], [1.92, 5.63, 18.01], [9.877, 0.479, 20.29], [9.203, 2.02, 10.539], [9.147, 2.011, 14.764], [1.867, 4.044, 20.13]]}, "structure_after_r2SCAN": {"cell_angstrom": [10.5, 10.5, 29.0], "elements": "O O Si O O O O O O O Si O O O Si Si O O Si Si O O Si Si O O Si O Si Si O Si Si Si Si Si O Si Si O Si O Si O O O O O Si O O O O O O Si O O O O O O O Si O O Si O O O O O O Hf Hf Hf O O O Hf O O O O O Hf O O O Hf Hf Hf O O O Hf O O O O O Hf O O O O O O O Hf O O O O Hf O Hf O O Hf Hf O O O Hf O O O O O Hf O Hf Hf Hf Hf O Hf O O O Hf O Hf Pa O La O La O O O O Pa Pa Pa O La O O La O O O O O O O", "tags": "101000101101001011110110100000111000111111111010111100001000001000010111221122212111221111121222212112122121221211111212211122222221111211122221111111111111111111111111", "positions_angstrom": [[8.511, 8.578, 9.938], [10.096, 2.97, 5.954], [1.205, 9.871, 11.087], [10.276, 7.886, 8.077], [8.275, 9.634, 7.434], [0.673, 5.413, 7.196], [8.227, 4.77, 10.302], [6.567, 9.819, 5.289], [1.142, 6.323, 9.666], [7.462, 9.65, 12.949], [7.968, 6.648, 6.303], [9.371, 9.628, 18.122], [10.433, 0.871, 7.499], [6.603, 4.826, 8.295], [5.55, 6.404, 12.096], [10.237, 1.318, 5.944], [4.742, 3.067, 13.132], [2.685, 0.034, 13.908], [6.018, 10.268, 12.729], [1.588, 5.023, 10.603], [8.426, 7.992, 5.447], [3.879, 1.949, 10.969], [5.239, 2.464, 11.755], [3.906, 7.888, 7.853], [2.613, 9.181, 11.313], [9.047, 0.356, 5.32], [1.273, 0.52, 8.33], [5.052, 3.951, 6.474], [8.095, 9.594, 5.821], [8.754, 8.41, 8.386], [6.091, 3.265, 10.612], [4.079, 8.714, 10.926], [3.194, 2.579, 9.636], [2.573, 0.771, 5.79], [4.541, 2.48, 6.924], [5.128, 10.182, 5.954], [1.208, 0.835, 11.86], [1.382, 0.868, 13.52], [7.538, 7.343, 13.936], [9.158, 7.536, 13.754], [6.634, 4.624, 9.912], [4.358, 7.425, 11.817], [3.842, 10.228, 15.001], [2.731, 4.123, 9.877], [1.975, 5.488, 12.062], [2.347, 10.496, 7.225], [5.237, 10.471, 14.147], [4.578, 6.407, 7.704], [9.389, 3.617, 9.959], [0.172, 4.231, 10.741], [5.758, 5.746, 10.638], [5.166, 9.776, 11.456], [7.896, 7.128, 7.872], [5.435, 1.147, 6.636], [3.135, 2.264, 6.128], [9.962, 4.317, 6.916], [0.051, 10.518, 13.951], [4.354, 2.448, 8.531], [2.32, 7.533, 7.614], [6.473, 6.124, 5.946], [8.878, 5.3, 6.193], [1.109, 0.936, 5.109], [4.165, 8.48, 9.335], [0.96, 6.769, 8.09], [9.624, 3.639, 8.363], [4.681, 8.892, 6.839], [5.628, 5.337, 7.097], [1.877, 1.818, 9.098], [3.78, 10.468, 5.03], [10.49, 9.06, 11.7], [1.394, 0.92, 19.46], [0.946, 9.98, 9.491], [5.256, 6.112, 21.595], [6.51, 2.61, 23.176], [2.936, 0.838, 18.035], [8.062, 4.29, 18.238], [7.979, 6.114, 21.782], [5.256, 2.61, 21.594], [5.218, 0.861, 23.551], [-0.306, 2.842, 15.543], [5.217, 7.866, 23.551], [1.424, 9.711, 17.54], [8.624, 7.989, 16.304], [3.933, 2.685, 18.069], [-0.036, 4.362, 23.543], [9.095, 7.862, 22.07], [6.54, 0.904, 19.742], [8.796, 4.241, 16.26], [9.384, 7.846, 19.933], [2.747, 4.389, 18.305], [7.978, 0.837, 18.33], [6.513, 9.608, 23.176], [6.812, 9.548, 18.052], [2.731, 2.613, 21.791], [5.259, 9.607, 21.593], [9.093, 4.362, 22.068], [-0.036, 0.861, 23.544], [9.3, 6.118, 18.016], [7.98, 9.611, 21.783], [3.313, 6.031, 15.5], [0.724, 7.836, 15.872], [3.843, 7.865, 22.081], [5.436, 4.17, 15.796], [7.66, 7.86, 23.6], [2.405, 4.362, 23.603], [4.149, 7.807, 19.998], [5.217, 4.364, 23.552], [0.374, 1.088, 16.256], [7.658, 4.362, 23.595], [1.256, 9.611, 23.176], [6.567, 4.361, 19.6], [-0.037, 7.862, 23.544], [1.39, 3.01, 17.661], [9.341, 4.357, 19.864], [5.419, 2.616, 19.455], [6.776, 2.543, 17.761], [0.24, 2.641, 19.412], [0.007, 6.106, 21.587], [6.628, 7.771, 19.804], [1.257, 6.11, 23.175], [6.512, 6.112, 23.176], [4.067, 6.132, 17.891], [1.37, 7.869, 19.324], [4.067, 4.424, 19.933], [9.094, 0.863, 22.07], [2.728, 9.614, 21.791], [2.404, 0.862, 23.606], [2.729, 6.114, 21.789], [0.003, 2.61, 21.589], [7.66, 0.86, 23.598], [3.845, 0.863, 22.082], [4.059, 0.847, 19.852], [8.001, 7.887, 18.353], [0.337, 9.656, 19.504], [5.355, 9.528, 19.51], [3.845, 4.364, 22.079], [9.284, 2.54, 18.017], [0.248, 6.139, 19.482], [6.762, 6.188, 17.727], [0.006, 9.607, 21.589], [7.977, 2.611, 21.782], [1.258, 2.611, 23.175], [2.403, 7.862, 23.604], [5.386, 6.161, 19.494], [5.426, 6.151, 15.672], [6.35, 1.322, 12.255], [2.866, 4.423, 13.888], [3.815, 0.872, 16.13], [8.977, 0.798, 12.253], [5.102, 5.63, 13.417], [6.256, 7.949, 14.704], [3.636, 8.734, 15.588], [8.195, 0.587, 16.245], [9.978, 9.805, 15.973], [2.542, 7.816, 17.268], [9.74, 6.188, 15.734], [1.298, 2.388, 14.055], [9.43, 7.136, 11.379], [7.066, 7.004, 12.37], [7.61, 5.909, 14.762], [6.579, 2.247, 15.252], [3.89, 9.518, 18.094], [0.505, 4.705, 15.004], [1.404, 5.914, 17.681], [9.374, 0.86, 19.943], [9.003, 2.192, 10.494], [8.796, 2.346, 14.222], [1.397, 4.411, 19.811]]}, "run_times": ["melt and quench of 2 cells with the learned potential PET-MAD, 64 runs (168 atoms): 1,933 to 6,230 s each on 4 vCPUs (AMD EPYC, Intel Xeon).", "r²SCAN relaxation, 128 runs (168 atoms): 371 to 2,107 s each on 16 vCPUs (AMD EPYC, Intel Xeon).", "HSE06 single point, 4 runs (168 atoms): 621 to 896 s each on 16 vCPUs (AMD EPYC, Intel Xeon)."]}